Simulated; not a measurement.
{"formula": "Ag8SiS6", "space_group": "Pna2_1", "property": "relaxed structure and ground state", "method": {"name": "rev-vdW-DF2", "program": "VASP 6.6.1", "in_general": "The crystal is relaxed with density functional theory in VASP, a plane-wave PAW code, using rev-vdW-DF2, a nonlocal van der Waals functional, with spin. DFT starts from a learned potential's guess (PET-MAD or PET-OMat) where that lies near the starting structure, and from the starting structure too where the guess goes far. A few collinear magnetic orders are tried wherever a moment survives, and the relaxation keeps the starting symmetry unless such an order lowers it. All this is at 0 K, for perfectly ordered crystals, without zero-point energy, spin–orbit coupling or a Hubbard U. VASP gives the energies, forces and stresses, and our own optimiser moves the atoms and the cell, with the stress corrected for the finite cutoff."}, "structure": {"cell": {"a": 15.044, "b": 7.428, "c": 10.534}, "sites": [["Ag", "4a", 0.0123, 0.0189, 0], ["Ag", "4a", 0.0611, 0.237, 0.2238], ["Ag", "4a", 0.0688, 0.5826, 0.8993], ["Ag", "4a", 0.0896, 0.6131, 0.5811], ["Ag", "4a", 0.1336, 0.2766, 0.7531], ["Ag", "4a", 0.2221, 1.0104, 0.9687], ["Ag", "4a", 0.2317, 0.8826, 0.5688], ["Ag", "4a", 0.2413, 0.6372, 0.783], ["Si", "4a", 0.1232, 0.7339, 0.2347], ["S", "4a", 0.0067, 0.7265, 0.1168], ["S", "4a", 0.1148, 0.8405, 0.7526], ["S", "4a", 0.1221, 0.5031, 0.3586], ["S", "4a", 0.1175, 0.2779, -0.0094], ["S", "4a", 0.1279, 0.9688, 0.3561], ["S", "4a", 0.2364, 0.7314, 0.1111]], "relaxed_in": "rev-vdW-DF2", "starting_structure": "a measured one from the Crystallography Open Database", "before_relaxation": {"space_group": "Pna2_1", "cell": {"a": 15.024, "b": 7.428, "c": 10.533}, "sites": [["Ag", "4a", 0.0158, 0.0078, 0], ["Ag", "4a", 0.0637, 0.2269, 0.2363], ["Ag", "4a", 0.0714, 0.5629, 0.9174], ["Ag", "4a", 0.0784, 0.5937, 0.5898], ["Ag", "4a", 0.1269, 0.2193, 0.7771], ["Ag", "4a", 0.2237, 0.9933, 0.9751], ["Ag", "4a", 0.2279, 0.8862, 0.5801], ["Ag", "4a", 0.2399, 0.6138, 0.7905], ["Si", "4a", 0.1235, 0.7294, 0.2498], ["S", "4a", 0.01, 0.7291, 0.1302], ["S", "4a", 0.114, 0.811, 0.7609], ["S", "4a", 0.1222, 0.4943, 0.3654], ["S", "4a", 0.1227, 0.2663, 0.0009], ["S", "4a", 0.1277, 0.9569, 0.3667], ["S", "4a", 0.2358, 0.7335, 0.1281]]}}, "values": {"volume_Å3_per_atom": 19.62, "density_g_per_cm3": 6.11, "formation_energy_eV_per_atom": -0.216, "band_gap_eV": 0.65, "least_direct_gap_eV": 0.65, "magnetic_order": "none"}, "measured": ["Measured at an unlisted temperature: a = 15.024 Å, b = 7.428 Å and c = 10.533 Å (Zeitschrift für Naturforschung B 32, 373, 1977; COD 7209375). The relaxed volume is 0.1% larger. In the measured cell, the relaxed fractional coordinates put the farthest atom 0.46 Å from its measured place. One Ag atom's 2 nearest Ag in the measured crystal lie at a mean of 3.07 Å, and in the relaxed one the same atoms lie at a mean of 2.92 Å. Either the calculation or the measurement may be at fault, since published coordinates are often much less sure than the cell."], "notes_on_the_results": {"notes": ["Relaxed Ag₈SiS₆: space group Pna2_1, 60 atoms in the primitive cell, 19.62 Å³ per atom, 6.11 g/cm³", "Neighbours: Ag1 has 4 S (3 at 2.49 to 2.60 and 1 at 3.30 Å) and 3 Ag (1 at 2.95, 1 at 3.17 and 1 at 3.25 Å) [AgS₄, with angles of 86 to 135°; 1 more S at 3.44 Å]. Ag2 has 4 S at 2.60 to 2.73 Å and 4 Ag at 2.94 to 3.13 Å [AgS₄ tetrahedron, angles 99 to 117°]. Ag3 has 4 S at 2.56 to 2.97 Å and 3 Ag (1 at 2.90, 1 at 2.91 and 1 at 3.01 Å) [AgS₄, with angles of 83 to 144°; 1 more S at 3.54 Å]. Ag4 has 4 S (2 at 2.50 to 2.53, 1 at 2.93 and 1 at 3.36 Å, the nearest two 149° apart) and 6 Ag at 2.93 to 3.25 Å [1 more S at 3.60 Å]. Ag5 and Ag6 have 4 S (3 at 2.48 to 2.61 and 1 at 3.06 to 3.25 Å) and 4 Ag at 2.91 to 3.29 Å. Ag7 has 4 S at 2.54 to 2.81 Å and 3 Ag (1 at 2.90, 1 at 2.93 and 1 at 3.04 Å) [AgS₄, with angles of 91 to 143°]. Ag8 has 2 S at 2.45 and 2.46 Å (168° apart) and 5 Ag at 2.90 to 3.15 Å. Si has 4 S (1 at 2.14, 2 at 2.15 and 1 at 2.16 Å) [SiS₄ tetrahedron, angles 107 to 113°]. S1 and S5 have 1 Si at 2.15 to 2.16 Å and 4 Ag at 2.46 to 2.93 Å. S2 has 8 Ag (5 at 2.45 to 2.73 and 3 at 3.06 to 3.30 Å). S3 has 1 Si at 2.15 Å and 4 Ag (3 at 2.53 to 2.61 and 1 at 2.97 Å). S4 has 7 Ag (6 at 2.49 to 2.62 and 1 at 3.36 Å). S6 has 1 Si at 2.14 Å and 3 Ag (1 at 2.48, 1 at 2.57 and 1 at 2.67 Å). The shortest Ag–Si distance is 3.66 Å.", "DFT ends in this structure both from the starting structure and from a learned potential's guess.", "Formation energy: −0.216 eV per atom, from fcc Ag (space group Fm-3m), Si (space group Fd-3m) and orthorhombic S₈ (space group Fddd).", "Magnetism: no moments survive from a start with parallel spins.", "Band gap (rev-vdW-DF2): 0.65 eV, direct, at Γ."]}, "run_times": {"this_calculation": ["The learned potential PET-MAD, first guess at the structure, which DFT may not use (60 atoms): 17 s on 4 vCPUs (Intel Xeon).", "VASP, rev-vdW-DF2 single point, 5 runs (60 atoms): from 14 min (4 k-points, spin-polarised, light settings) to 42 min (32 k-points) on 32 vCPUs, summing to 2.2 h.", "The learned potential PET-OMat, finite-difference Hessian to precondition DFT's relaxation, 2 runs (60 atoms): 24 to 32 s each on 4 vCPUs (AMD EPYC).", "VASP, rev-vdW-DF2 relaxation, 2 runs (60 atoms): 86 min (4 k-points, 11 steps) and 3.1 h (12 k-points, 7 steps) on 32 vCPUs (Intel Xeon).", "VASP, rev-vdW-DF2 single point with band energies (60 atoms, 16 k-points, bands at 62 k-points): 1.9 h on 32 vCPUs (Intel Xeon).", "Together these used 276 vCPU-hours."]}}